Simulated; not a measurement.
{"formula": "BaMg4Au2", "space_group": "P4_2/mnm", "property": "Bader charges", "method": {"name": "r²SCAN, with Bader's analysis of the density", "program": "our DFT code", "known_error": "In our tests on over 100 crystals, our DFT code's and VASP's mean charges of an element differed by 0.01 e in the median, and by about 0.3 e at most, in perchlorates, where our DFT code's match a calculation with all the electrons."}, "notes": ["A Bader charge is not an oxidation state: in a salt it's usually smaller, and in an alloy it also counts how the atoms share the space.", "Our own script averages the atoms' charges, and gives any maximum of the density on a bond between two like atoms of a non-metal or metalloid to those atoms.", "Electrons between the atoms, as in an electride, count as an atom's unless the density has a maximum there.", "The values leave out spin–orbit coupling."], "structure": {"cell": {"a": 8.643, "c": 4.482}, "sites": [["Ba", "2a", 0, 0, 0], ["Mg", "8i", 0.1601, 0.5869, 0], ["Au", "4f", 0.2792, 0.2792, 0]], "relaxed_in": "r²SCAN", "starting_structure": "a calculated one, made by putting other elements into a structure from the Materials Project or the Crystallography Open Database and relaxing it with the learned potential PET-OMat"}, "values": {"mean_charges_e": {"Ba": 1.23, "Mg": 1.21, "Au": -3.03}, "mean_basin_volumes_Å3": {"Ba": 27.7, "Mg": 10.5, "Au": 48.8}}, "ground_state": {"method": "r²SCAN", "program": "our DFT code", "energy_above_hull_meV_per_atom": 0, "magnetic_order": "none"}, "run_times": {"this_property": ["Our DFT code, r²SCAN single point with Bader charges (14 atoms, 252 k-points): 42 s on 4 vCPUs (AMD EPYC)."]}}